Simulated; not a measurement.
{"formula": "Sr4AlTaO8", "space_group": "Cmmm", "property": "vacancy", "of": {"defect": "O vacancy", "site": ["O", "4i", 0, 0.1555, 0], "charge": 0}, "method": {"name": "r²SCAN supercell, relaxed in a fixed cell", "program": "dft", "known_error": "In 25 pure metals the vacancy's energy was 0.3 eV from the measured one on average and up to 1.1 eV off, and O's in twelve oxides 0.8 eV and up to 1.9; no alloy or metallic compound was checked, and of magnetic compounds only two oxides, whose O vacancies were 0.3 and 0.9 eV too high."}, "notes": ["It is in a supercell of 84 atoms that repeats every 10.9 Å.", "In the compound the chemical potential of O is at most its element's, and wherever it is lower, the vacancy costs less by as much.", "Only the neutral defect was calculated, though in a crystal with a gap a charged one may cost less.", "An element's sites are numbered in the order in which the structure lists them.", "The values leave out spin–orbit coupling.", "The remaining notes are on the crystal's structure and ground state.", "In a wide-gap oxide of Ti, V, Nb, Ta, Mo or W, the gap in r²SCAN is typically 0 to 15% below the measured edge of absorption, by our tests."], "values": {"formation_energy_with_its_atom_put_in_its_element_eV": 6.63, "the_same_with_no_atom_moved_eV": 6.84, "element_as": "O₂ molecules", "change_of_net_moment_muB": 0.0}, "structure": {"cell": {"a": 5.476, "b": 12.657, "c": 5.464}, "sites": [["Sr", "4i", 0, 0.3502, 0], ["Sr", "4j", 0, 0.1448, 0.5], ["Al", "2a", 0, 0, 0], ["Ta", "2c", 0.5, 0, 0.5], ["O", "4i", 0, 0.1555, 0], ["O", "4j", 0, 0.3405, 0.5], ["O", "8o", 0.2461, 0, 0.2469]], "relaxed_in": "r²SCAN", "starting_structure": "a guess, made by putting other elements into another crystal's structure, and relaxing or resizing it with learned potentials"}, "ground_state": {"method": "r²SCAN", "program": "dft", "energy_above_hull_meV_per_atom": 0, "magnetic_order": "none"}, "notes_on_the_results": {"notes": ["Of the sites that DFT relaxed, the cheapest is O1.", "Relaxing moves the nearest atom, Al, by 0.16 Å outwards.", "The crystal's gap in r²SCAN is 3.93 eV, and the vacancy leaves 2.0 electrons in it, about 3.1 eV above the valence band.", "A learned potential (PET-OMat) gave DFT its first guesses, and found no other low minimum by pushing the atoms around this vacancy. Also relaxed: O3, 0.40 eV higher (its largest move is O's 0.07 Å and its highest filled level lies about 2.6 eV above the valence band). A further site was relaxed only with that potential, which puts O2 higher, though it can misrank them."]}, "run_times": {"this_property": ["The learned potential PET-OMat, relaxations of a supercell with a vacancy (83 atoms, 3 defect positions): 59 s on 16 vCPUs (AMD EPYC).", "r²SCAN relaxation in a fixed cell, 3 runs (8 k-points): from 25 s (84 atoms, 5 steps) to 55 s (83 atoms, 7 steps) on 16 vCPUs (AMD EPYC), summing to 1.9 min.", "r²SCAN single point, 7 runs (83 atoms): from 19 s (8 k-points) to 43 s (8 k-points, spin-polarised) on 16 vCPUs (AMD EPYC), summing to 3.9 min.", "r²SCAN single point, 2 runs (14 atoms): 7 s (48 k-points) and 8 s (96 k-points) on 4 vCPUs (AMD EPYC).", "Together these used 1.8 vCPU-hours.", "Its runs, timed or not, include those on the perfect crystal, but not any shared ones behind its element's energy."]}}